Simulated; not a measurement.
{"formula": "Sc6In5Sn", "space_group": "Immm", "property": "orbital make-up of the electronic states", "method": {"name": "r²SCAN, with Löwdin's projections of the states", "program": "our DFT code", "known_error": "In our tests on 61 crystals, our DFT code and VASP agreed within 0.05 eV on a centre and 1 point on a share nine times in ten, but another choice of orbitals often changes a share by 10 to 60% of itself, and typically moves a centre by 0.1 eV, or by 0.3 for an early metal's d and 0.7 for a metal's p."}, "notes": ["Our DFT code projects the states on free atoms' orbitals, made orthogonal by Löwdin's method, and our own script averages over energy, so counts and shares are approximate.", "A shell's centre is the mean energy of the middle 80% of its filled states, over all its element's atoms, and its marks are the means around their 10% and 90% points. Its count includes its share of the bonds, so a formally empty shell has one too.", "Energies are from the Fermi level, and states are counted down to −17 eV. A shell may have gaps between its marks, so its centre is a mean and needn't be a level. Weight in a distant band can pull a mark far out, and the centre too.", "Densities of states are of both spins, and are converged to about 5%, except beside narrow peaks and in dips. Those at the Fermi level are averaged over about 0.1 eV, so beside a steep edge they take in its tail.", "The rest of the states lies in shells that aren't named, such as most elements' outer s, or in no orbital, as between the atoms. Most metals' empty p shells aren't projected on, so their neighbours' counts and shares take in part of that weight.", "The d shell of Sc is wide enough to take in part of the neighbours' states, so its weight in the filled states and at the Fermi level can be too high.", "These states are calculated without spin–orbit coupling, which would split In 5p and Sn 5p.", "The remaining notes are on the crystal's structure and ground state.", "r²SCAN can give a metal moments that are too large, or that the real one lacks, and can choose the wrong order."], "caution": "The crystal's structure or ground state is in some doubt; see the notes after the results.", "values": {"filled_shells": {"Sc 3d": {"electrons_per_atom": 1.9, "centre_eV": -1.48, "lower_mark_eV": -4.7, "upper_mark_eV": -0.2}, "In 5s": {"electrons_per_atom": 1.2, "centre_eV": -5.96, "lower_mark_eV": -8.2, "upper_mark_eV": -2.7}, "In 5p": {"electrons_per_atom": 2.4, "centre_eV": -2.65, "lower_mark_eV": -6.6, "upper_mark_eV": -0.8}, "Sn 5s": {"electrons_per_atom": 1.4, "centre_eV": -7.89, "lower_mark_eV": -9.3, "upper_mark_eV": -4.1}, "Sn 5p": {"electrons_per_atom": 3.0, "centre_eV": -2.94, "lower_mark_eV": -5.9, "upper_mark_eV": -1.2}}, "states_at_the_fermi_level_per_eV_per_atom": 0.56, "mean_states_per_eV_per_atom_in_ranges_from_the_fermi_level": {"−1.5 to 0 eV": 0.62, "−0.3 to 0 eV": 0.54, "0 to 0.3 eV": 0.53, "0 to 1.5 eV": 0.73}, "shares_at_the_fermi_level_percent": {"Sc 3d": 74, "In 5p": 15, "Sn 5p": 3, "In 5s": 2, "the rest": 6}, "states_at_the_fermi_level_per_eV_per_atom_of_its_element": {"Sc 3d": 0.82, "In 5s": 0.029, "In 5p": 0.2, "Sn 5s": 0.028, "Sn 5p": 0.18}}, "structure": {"cell": {"a": 4.513, "b": 8.752, "c": 13.543}, "sites": [["Sc", "4g", 0, 0.2535, 0], ["Sc", "8l", 0, 0.248, 0.3338], ["In", "2b", 0, 0.5, 0.5], ["In", "4i", 0, 0, 0.1647], ["In", "4j", 0.5, 0, 0.3279], ["Sn", "2c", 0.5, 0.5, 0]], "relaxed_in": "r²SCAN", "starting_structure": "a calculated one from the Alexandria database"}, "ground_state": {"method": "r²SCAN", "program": "our DFT code", "energy_above_hull_meV_per_atom": 18, "magnetic_order": "antiferromagnetic", "kind_of_order_is_decided_in_this_method": false}, "notes_on_the_results": {"notes": ["Within 1.5 eV of the Fermi level the density of states, per eV and atom and averaged over about 0.1 eV, is highest (1.13) at +1.05 eV. Within 1.5 eV of the Fermi level it is lowest (0.41) at +0.55 eV.", "The remaining notes are on the crystal's structure and ground state.", "The magnetic order is undecided, since the lowest states are too close to rank with confidence."]}, "run_times": {"this_property": ["Our DFT code, r²SCAN single point with density of states (24 atoms, 96 k-points, 600-point k-mesh for the density of states, spin-polarised): 2.0 min on 16 vCPUs (AMD EPYC)."]}}